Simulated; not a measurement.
{"kind": "a ferroelectric domain wall in a random alloy", "material": "Al₀.₈₃₃Mg₀.₁₁₁Ta₀.₀₅₆N", "phase": "wurtzite (P6₃mc), whose non-polar parent has flat hexagonal layers. That phase is assumed, and needn't be the stable one, nor switch in practice", "condition": "on its own relaxed lattice", "wall": "180° wall on (10-10), the zigzag inversion boundary IDB*", "method": "Plane-wave PAW DFT at 0 K, with no applied field and no zero-point energy, in the DFT code, whose builds are named with the runs below. The main method is r²SCAN+rVV10, on whose forces the structures were relaxed. The periodic cell has 216 sites and two walls, and is 25 Å long. It holds one random arrangement (number 1), with the guests spread evenly over the planes, and its lattice is the single domain's, relaxed in the host's shape. The wall's energy is the mean of four walls, from two cells in which the domains have changed places, so that the alloy's local preference for either domain cancels. One wall was then put at four places, 2.7 Å apart, which climbing elastic bands join, with the wall held flat, so that all the rows of atoms in one plane reverse together. A wall that moves row by row meets lower barriers. The learned potential PET-MAD proposed starts and steps. It relaxed 6 shaken copies of each single domain, 11 of each place of the wall and several starting paths for each band, and DFT tried the lowest. A copy of a single domain in which a row had reversed wasn't counted, though in a rich alloy one can be lower. The values in r²SCAN, PBEsol, LDA and HSE06 are single points on the main method's structures, stretched as each one's lattice of the pure host is, which tend to agree better than separate relaxations would. In a rich alloy the pure host's stretch leaves the other methods under stress. The DFT code's energies are on a shifted 2×2×1 k-mesh, at a cutoff of 540 eV (510 in HSE06). Its search for lower electronic states was on for each of those points, which were closed shells, without spin.", "numerical_checks": "One arrangement in a small cell is only a sample. Along one series of AlScN the wall's energy strayed from a smooth trend by up to about 20%. Barriers hold only for the cell that is named, since in AlN eight lone defects' effects on one changed by 100% of their mean size, on average, in a cell of twice the area.", "series": ["The 180° wall on (10-10), the zigzag inversion boundary IDB*, in AlN alloyed with Mg and Ta in the ratio 2:1, in arrangement 1, changing the share of its Al that is replaced", "The 180° wall on (10-10), the zigzag inversion boundary IDB*, in AlN with about 17% of its Al replaced, in arrangement 1, changing the guests"], "lab_check": "No measured barrier or binding energy was found, nor any directly measured wall energy, so those are unchecked. The main method met five of six marks on walls' structure and gap, which were set beforehand. At GaN's (10-10) wall one domain's Ga layers lie 7.5 pm along c from the other's N layers, against a measured 8 ± 1 (7% less), and the wall expands by 4.7 pm, against 0 ± 4, which is the miss (1.7% of the planes' spacing; Labat et al., doi:10.1021/acsnano.5b03857). That plane is lower than (11-20), as is seen. The gap there is unchanged within 0.4%, where luminescence suggests a fall of 0.55% (arXiv:1607.04036). That met its mark only barely, so small changes of a gap shouldn't be trusted. In GaN with 31% Sc, the steps between facing columns are 2% larger for the metals, and 15% smaller for N, than those imaged in a film that its authors modelled at that share (arXiv:2312.08645).", "wall_energy_mJ_per_m2": {"r²SCAN+rVV10": 228, "r²SCAN": 218, "PBEsol": 221, "LDA": 231, "HSE06": 218}, "mean_barrier_of_the_three_steps_in_both_directions_mJ_per_m2": {"r²SCAN+rVV10": 374, "r²SCAN": 373, "PBEsol": 343, "LDA": 362, "HSE06": 367}, "agreement": "The methods agree on the sign of the wall's energy, and span 6% of the largest value. The methods agree on the sign of the mean barrier to one step of the wall, and span 8% of the largest value.", "frame": "The wall lies in the xy plane, with the domain A above it and B below, and a step moves it upwards, so that B grows. From the non-polar parent, A's cations are shifted against its anions towards +x, and B's towards −x, and at a 90° wall both towards +z as well. A row is a line of atoms along x.", "steps": [{"band": 1, "cations_in_the_rows_that_reverse": {"Al": 10, "Mg": 2}, "barrier_upwards_and_downwards_eV": {"r²SCAN+rVV10": [1.964, 2.107], "r²SCAN": [1.955, 2.115], "PBEsol": [1.81, 1.938], "LDA": [1.901, 2.007], "HSE06": [1.931, 2.086]}}, {"band": 2, "cations_in_the_rows_that_reverse": {"Al": 10, "Ta": 1, "Mg": 1}, "barrier_upwards_and_downwards_eV": {"r²SCAN+rVV10": [2.017, 2.1], "r²SCAN": [2.009, 2.088], "PBEsol": [1.869, 1.95], "LDA": [1.923, 2.012], "HSE06": [1.967, 2.056]}}, {"band": 3, "cations_in_the_rows_that_reverse": {"Al": 10, "Mg": 1, "Ta": 1}, "barrier_upwards_and_downwards_eV": {"r²SCAN+rVV10": [2.662, 2.421], "r²SCAN": [2.657, 2.424], "PBEsol": [2.451, 2.212], "LDA": [2.548, 2.294], "HSE06": [2.603, 2.356]}}], "in_r²SCAN+rVV10": {"lattice_Å": {"a": 3.156, "c": 4.999}, "shift_between_the_domains_as_a_share_of_the_pure_host's": 0.977, "wall's_area_in_the_cell_Å2": 94.7, "pure_host's_wall_energy_mJ_per_m2": 257, "bonds_and_charges": {"about": "An ion's neighbours are the counter-ions within 1.27 times the mean of its three shortest bonds.", "in_a_single_domain": {"Al": {"ions_by_number_of_neighbours": {"4": 90}, "shortest_mean_longest_bond_Å": [1.789, 1.898, 2.05], "least_and_most_Bader_charge": [2.49, 2.5]}, "N": {"least_and_most_Bader_charge": [-2.5, -1.98]}, "Mg": {"ions_by_number_of_neighbours": {"4": 12}, "shortest_mean_longest_bond_Å": [1.97, 2.044, 2.172], "least_and_most_Bader_charge": [1.69, 1.7]}, "Ta": {"ions_by_number_of_neighbours": {"4": 6}, "shortest_mean_longest_bond_Å": [1.861, 1.949, 2.0], "least_and_most_Bader_charge": [2.5, 2.57]}}, "within_2.9_Å_of_the_walls": {"Al": {"ions_by_number_of_neighbours": {"4": 40}, "shortest_mean_longest_bond_Å": [1.782, 1.892, 2.026], "least_and_most_Bader_charge": [2.49, 2.51]}, "N": {"least_and_most_Bader_charge": [-2.51, -2.14]}, "Mg": {"ions_by_number_of_neighbours": {"4": 6}, "shortest_mean_longest_bond_Å": [1.968, 2.043, 2.316], "least_and_most_Bader_charge": [1.69, 1.7]}, "Ta": {"ions_by_number_of_neighbours": {"4": 1, "5": 1}, "shortest_mean_longest_bond_Å": [1.929, 2.014, 2.423], "least_and_most_Bader_charge": [2.54, 2.6]}}}}, "gap_on_the_k-mesh,_which_misses_Γ,_in_a_single_domain_and_with_the_walls_eV": {"r²SCAN+rVV10": [2.9, 2.91], "HSE06": [3.81, 3.81]}, "structure_in_r²SCAN+rVV10": {"about": "The atoms within 2.9 Å of the plane where the domains were joined, in Å.", "cell": [[9.998, 0.0, 0.0], [0.0, 9.469, 0.0], [0.047, 1.579, 24.649]], "atoms": ["Al -0.412 6.272 -1.773", "N 2.702 6.289 -1.793", "Al -0.392 0.011 -1.839", "N 2.597 0.004 -1.833", "Al -0.400 3.171 -1.815", "N 2.734 3.158 -1.844", "Al 4.699 6.291 -1.760", "N 7.757 6.174 -1.894", "Mg 4.683 -0.003 -1.799", "N 7.771 0.102 -1.877", "Al 4.659 3.147 -1.811", "N 7.729 3.165 -1.840", "Al 2.156 7.919 -0.967", "N 0.211 7.870 -0.956", "Al 2.114 1.583 -1.027", "N 0.212 1.600 -0.954", "Al 2.170 4.679 -0.905", "N 0.263 4.719 -0.938", "Mg 7.171 7.892 -0.960", "N 5.063 7.773 -0.811", "Al 7.145 1.589 -0.982", "N 5.250 1.696 -0.859", "Al 7.109 4.696 -0.970", "N 5.155 4.708 -0.923", "Al 0.219 7.851 0.929", "N 2.244 7.863 0.928", "Al 0.236 1.620 0.913", "N 2.242 1.619 0.896", "Al 0.337 4.736 0.964", "N 2.283 4.717 0.963", "Al 5.400 7.819 0.967", "N 7.237 7.994 1.075", "Al 5.405 1.655 0.952", "N 7.320 1.586 0.953", "Al 5.335 4.704 0.960", "N 7.208 4.608 0.881", "Ta 2.786 9.483 1.826", "N -0.178 9.482 1.844", "Al 2.868 3.187 1.863", "N -0.245 3.165 1.828", "Al 2.860 6.267 1.858", "N -0.135 6.298 1.840", "Al 7.858 9.505 1.787", "N 4.724 9.503 1.862", "Al 7.848 3.167 1.802", "N 4.743 3.141 1.880", "Mg 7.825 6.257 1.788", "N 4.751 6.282 1.880"]}, "run_times": ["r²SCAN+rVV10 relaxation of the unit cell, with starts or steps proposed by the learned potential PET-MAD, and its Berry phases (4 atoms): 26 s on 8 vCPUs (AMD EPYC).", "r²SCAN+rVV10 relaxations and elastic bands of a clean wall in the DFT code, with starts or steps proposed by the learned potential PET-MAD (36 atoms): 259 s on 8 vCPUs (AMD EPYC).", "r²SCAN+rVV10 single points, with a search for lower electronic states (36 atoms): 39 s on 8 vCPUs (AMD EPYC).", "r²SCAN+rVV10 relaxations of the alloy's two single domains, in the DFT code, with starts or steps proposed by the learned potential PET-MAD (216 atoms): 338 s on 16 vCPUs (Intel Xeon 6975P-C).", "r²SCAN+rVV10 relaxations of the alloy with the wall at one place, in the DFT code, with starts or steps proposed by the learned potential PET-MAD, 5 runs (216 atoms): 220 to 366 s each on 16 vCPUs (AMD EPYC, Intel Xeon).", "r²SCAN+rVV10 elastic bands of one step of the wall, in the DFT code, with starts or steps proposed by the learned potential PET-MAD, 3 runs (216 atoms): 1,898 to 3,360 s each on 16 vCPUs (Intel Xeon).", "r²SCAN+rVV10 single points, with a search for lower electronic states (216 atoms): 1,039 s on 16 vCPUs (AMD EPYC).", "r²SCAN relaxation of the unit cell, with starts or steps proposed by the learned potential PET-MAD, and its Berry phases (4 atoms): 22 s on 8 vCPUs (AMD EPYC).", "r²SCAN single points, with a search for lower electronic states (216 atoms): 3,172 s on 16 vCPUs (Intel Xeon).", "PBEsol relaxation of the unit cell, with starts or steps proposed by the learned potential PET-MAD, and its Berry phases (4 atoms): 20 s on 8 vCPUs (AMD EPYC).", "PBEsol single points, with a search for lower electronic states (216 atoms): 260 s on 16 vCPUs (AMD EPYC).", "LDA relaxation of the unit cell, with starts or steps proposed by the learned potential PET-MAD, and its Berry phases (4 atoms): 17 s on 8 vCPUs (AMD EPYC).", "LDA single points, with a search for lower electronic states (216 atoms): 791 s on 16 vCPUs (Intel Xeon).", "HSE06 relaxation of the unit cell, with starts or steps proposed by the learned potential PET-MAD (4 atoms): 19 s on 8 vCPUs (AMD EPYC).", "HSE06 single points, with a search for lower electronic states (216 atoms): 19,123 s on 16 vCPUs (Intel Xeon)."]}